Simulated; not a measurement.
{"formula": "La7Ir2Te2", "space_group": "Imm2", "property": "orbital make-up of the electronic states", "method": {"name": "r²SCAN, with Löwdin's projections of the states", "program": "our DFT code", "known_error": "In our tests on 61 crystals, our DFT code and VASP agreed within 0.05 eV on a centre and 1 point on a share nine times in ten, but another choice of orbitals often changes a share by 10 to 60% of itself, and typically moves a centre by 0.1 eV, or by 0.3 for an early metal's d and 0.7 for a metal's p."}, "notes": ["Our DFT code projects the states on free atoms' orbitals, made orthogonal by Löwdin's method, and our own script averages over energy, so counts and shares are approximate.", "A shell's centre is the mean energy of the middle 80% of its filled states, over all its element's atoms, and its marks are the means around their 10% and 90% points. Its count includes its share of the bonds, so a formally empty shell has one too.", "Energies are from the Fermi level, and states are counted down to −12 eV, or −17 for La 5d, Te 5s and Te 5p. A shell may have gaps between its marks, so its centre is a mean and needn't be a level. Weight in a distant band can pull a mark far out, and the centre too.", "Densities of states are of both spins, and are converged to about 5%, except beside narrow peaks and in dips. Those at the Fermi level are averaged over about 0.1 eV, so beside a steep edge they take in its tail.", "The rest of the states lies in shells that aren't named, such as most elements' outer s, or in no orbital, as between the atoms. Most metals' empty p shells aren't projected on, so their neighbours' counts and shares take in part of that weight.", "The d shell of La is wide enough to take in part of the neighbours' states, so its weight in the filled states and at the Fermi level can be too high.", "The f shell of La is empty in the free atom, so its count is mixed in from other states, and its weight in the filled states and at the Fermi level depends much on the projection.", "These states are calculated without spin–orbit coupling, which would split Ir 5d and Te 5p."], "caution": "The crystal's structure or ground state is in some doubt; see the notes after the results.", "structure": {"cell": {"a": 4.115, "b": 16.745, "c": 10.104}, "sites": [["La", "2a", 0, 0, 0], ["La", "4d", 0, 0.1317, 0.4102], ["La", "4d", 0, 0.3165, 0.6091], ["La", "4d", 0, 0.354, 0.2674], ["Ir", "4d", 0, 0.2418, 0.9057], ["Te", "2a", 0, 0, 0.6621], ["Te", "2b", 0, 0.5, 0.7568]], "relaxed_in": "r²SCAN", "starting_structure": "a calculated one from the Open Quantum Materials Database"}, "values": {"filled_shells": {"La 5d": {"electrons_per_atom": 2.2, "centre_eV": -1.91, "lower_mark_eV": -4.3, "upper_mark_eV": -0.3}, "La 4f": {"electrons_per_atom": 0.2, "centre_eV": -1.88, "lower_mark_eV": -3.5, "upper_mark_eV": -0.2}, "Ir 5d": {"electrons_per_atom": 8.0, "centre_eV": -2.58, "lower_mark_eV": -3.2, "upper_mark_eV": -2.1}, "Te 5s": {"electrons_per_atom": 1.6, "centre_eV": -11.87, "lower_mark_eV": -12.1, "upper_mark_eV": -11.4}, "Te 5p": {"electrons_per_atom": 4.4, "centre_eV": -3.64, "lower_mark_eV": -4.5, "upper_mark_eV": -2.3}}, "states_at_the_fermi_level_per_eV_per_atom": 0.68, "mean_states_per_eV_per_atom_in_ranges_from_the_fermi_level": {"−1.5 to 0 eV": 0.66, "−0.3 to 0 eV": 0.81, "0 to 0.3 eV": 0.94, "0 to 1.5 eV": 1.21}, "shares_at_the_fermi_level_percent": {"La 5d": 69, "La 4f": 6, "Ir 5d": 6, "Te 5p": 2, "the rest": 16}, "states_at_the_fermi_level_per_eV_per_atom_of_its_element": {"La 5d": 0.73, "La 4f": 0.069, "Ir 5d": 0.21, "Te 5s": 0.017, "Te 5p": 0.073}}, "ground_state": {"method": "r²SCAN", "program": "our DFT code", "energy_above_hull_meV_per_atom": 57, "magnetic_order": "ferromagnetic", "kind_of_order_is_decided_in_this_method": false}, "notes_on_the_results": {"notes": ["Within 1.5 eV of the Fermi level the density of states, per eV and atom and averaged over about 0.1 eV, is highest (1.93) at the upper end of that range. Within 1.5 eV of the Fermi level it is lowest (0.13) at the lower end of that range.", "The remaining notes are on the crystal's structure and ground state.", "The magnetic order is undecided, since no order with opposed spins was tried. DFT often gives a metal weak moments that the real one lacks, so this one's may not be real."]}, "run_times": {"this_property": ["Our DFT code, r²SCAN single point with density of states, 2 runs (11 atoms, 9×9×9 k-mesh, 17×17×17 k-mesh for the density of states, spin-polarised): 12 to 19 min each on 16 vCPUs (AMD EPYC)."]}}